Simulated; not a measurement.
{"formula": "Mn6O11F", "space_group": "P1", "property": "magnetic ground state among collinear orders", "method": {"name": "r²SCAN+U (U = 1.7 eV on Mn)", "program": "dft", "known_error": "On oxides and halides with a U in our tests, it told rightly whether a magnet has a net moment or is an antiferromagnet in 158 of 184, missed measured ordered moments by 0.3 μB on average, and gave an order to 10 of 11 that really have none. Its competing phases and elements may have used any of our builds. Put on one zero, their energies agreed within 0.13 meV per atom in nine of ten, but about one magnetic run in fifty ended in another state."}, "notes": ["The moments are spins alone, and a site's is that within a sphere whose radius is about 0.4 of its atom's shortest bond.", "A label such as Mn1 counts that element's sites, in the structure's order.", "In our tests on oxides, the gap in r²SCAN with a U missed measured ones by 0.5 eV on average, and was about as often too wide as too narrow."], "caution": "Some of these results are doubtful; see the notes after them.", "values": {"magnetic_order": "antiferromagnetic", "kind_of_order_is_decided_in_this_method": false, "net_moment_μB_per_formula_unit": 0.0, "site_moments_μB": {"Mn1": [2.5, -2.5], "Mn2": [2.51, -2.51], "Mn3": [3.17, -3.17], "Mn4": [2.51, -2.51], "Mn5": [2.7, -2.7], "Mn6": [2.63, -2.63], "O2": [0.03, -0.03], "O6": [0.04, -0.04], "O9": [0.04, -0.04], "O10": [0.03, -0.03], "F": [0.03, -0.03]}, "list_of_orders": [{"order": "parallel spins", "energy_meV_per_magnetic_atom": 0}, {"order": "spins opposed in none of the Mn4–Mn6 pairs at 2.84 Å, all of the Mn1–Mn2 pairs at 2.92 Å, none of the Mn1–Mn3 pairs at 2.92 Å, all of the Mn2–Mn5 pairs at 3.45 Å, all of the Mn2–Mn4 pairs at 3.46 Å and none of the Mn1–Mn5 pairs at 3.48 Å", "energy_meV_per_magnetic_atom": 5.7}, {"order": "spins opposed in none of the Mn4–Mn6 pairs at 2.84 Å, all of the Mn1–Mn2 pairs at 2.92 Å, all of the Mn1–Mn3 pairs at 2.92 Å, none of the Mn2–Mn5 pairs at 3.45 Å, none of the Mn2–Mn4 pairs at 3.46 Å and all of the Mn1–Mn5 pairs at 3.48 Å", "energy_meV_per_magnetic_atom": 6.1}, {"order": "spins opposed in all of the Mn4–Mn6 pairs at 2.84 Å, all of the Mn1–Mn2 pairs at 2.92 Å, none of the Mn1–Mn3 pairs at 2.92 Å, none of the Mn2–Mn5 pairs at 3.45 Å, none of the Mn2–Mn4 pairs at 3.46 Å and none of the Mn1–Mn5 pairs at 3.48 Å", "energy_meV_per_magnetic_atom": 7.1}, {"order": "the ground state's order (spins opposed in all of the Mn4–Mn6 pairs at 2.84 Å, all of the Mn1–Mn2 pairs at 2.92 Å, all of the Mn1–Mn3 pairs at 2.92 Å, all of the Mn2–Mn5 pairs at 3.45 Å, all of the Mn2–Mn4 pairs at 3.46 Å and all of the Mn1–Mn5 pairs at 3.48 Å)", "energy_meV_per_magnetic_atom": 8.0}]}, "structure": {"cell": {"a": 4.455, "b": 5.294, "c": 7.296, "alpha": 85.65, "beta": 89.03, "gamma": 88.71}, "sites": [["Mn", "1a", 0, 0, 0], ["Mn", "1a", 0.0022, 0.667, 0.3355], ["Mn", "1a", 0.0168, 0.3438, 0.6729], ["Mn", "1a", 0.4858, 0.1657, 0.3209], ["Mn", "1a", 0.498, 0.8268, 0.6708], ["Mn", "1a", 0.5128, 0.5067, 0.0055], ["O", "1a", 0.1948, 0.7061, 0.1033], ["O", "1a", 0.1962, 0.0337, 0.7703], ["O", "1a", 0.1949, 0.3702, 0.4317], ["O", "1a", 0.307, 0.206, 0.0991], ["O", "1a", 0.3047, 0.8703, 0.434], ["O", "1a", 0.3266, 0.5435, 0.7753], ["O", "1a", 0.6946, 0.4617, 0.2361], ["O", "1a", 0.6994, 0.8003, 0.9008], ["O", "1a", 0.809, 0.2972, 0.9021], ["O", "1a", 0.8114, 0.6393, 0.5663], ["O", "1a", 0.8056, 0.9639, 0.232], ["F", "1a", 0.6832, 0.1363, 0.5569]], "relaxed_in": "r²SCAN+U (U = 1.7 eV on Mn)", "starting_structure": "a calculated one from the Materials Project"}, "ground_state": {"method": "r²SCAN+U", "program": "dft", "energy_above_hull_meV_per_atom": 30}, "notes_on_the_results": {"notes": ["By their coarse meshes of k-points, the list's energies can be several meV off.", "The magnetic order is undecided, since the lowest states are too close to rank with confidence. One of them has a net moment of 13.0 μB per formula unit, and the values are for another. Spins are opposed in all of the Mn4–Mn6 pairs at 2.82 Å and in none of the Mn5–Mn6 pairs at 2.87 Å.", "This is the lowest state found from 47 collinear starts. The list's distances and energies, per Mn, are from rougher runs with fewer k-points, on the structure relaxed from parallel spins. With the two compared states relaxed and with the full k-points, this state lies 6.1 meV per Mn below parallel spins. The list leaves out further states, from +8.4 up. In the list, the states at 0, +5.7, +6.1 and +7.1 are metals.", "This order ends lower than in the list, after a relaxation that shifts atoms by up to 0.09 Å.", "The electrons with a U may settle in several states, and this is the lowest that a search found in this cell."]}}